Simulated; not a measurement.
{"formula": "La2Rh6B", "space_group": "Fm-3m", "property": "surface energy and work function", "of": {"face": "(1 1 1)", "termination": "LaRh3, with B at 1.23 Å beneath it as cut"}, "method": {"name": "r²SCAN on a slab", "program": "dft", "known_error": "In our r²SCAN tests, work functions were 0.2 eV too low on average and up to 0.7 (37 faces of 16 crystals), and five elements' mean surface energies within 21% of measurement; compounds' are untested."}, "notes": ["The surface stress is rough: in our test on one face of a metal, it went from 0.8 to 1.9 N/m with the mesh and the thickness.", "The cut breaks 19.9 La–Rh (2.95 Å) and 19.9 Rh–Rh (2.88 Å) bonds per nm², for the two new faces together.", "The slab is bare and stoichiometric. A learned potential (PET-OMat) chose its cut and starting positions, from which r²SCAN relaxed it. A reconstruction may have been missed, and no other thickness was tried."], "values": {"surface_energy_J_per_m2": 1.55, "work_function_eV": 3.65, "tensile_surface_stress_averaged_over_directions_N_per_m": 2.5, "outer_atoms_move_out_from_slab_middle_A": {"La": 0.24, "Rh": -0.13}}, "structure": {"cell": {"a": 8.351}, "sites": [["La", "8c", 0.25, 0.25, 0.25], ["Rh", "24e", 0.2559, 0, 0], ["B", "4a", 0, 0, 0]], "relaxed_in": "r²SCAN", "starting_structure": "a calculated one from the Alexandria database", "slab": {"atoms": 27, "thickness_A": 14.5, "surface_cell": {"a": 5.91, "b": 5.91, "gamma": 120.0}}}, "ground_state": {"method": "r²SCAN", "program": "dft", "energy_above_hull_meV_per_atom": 34, "magnetic_order": "none"}, "run_times": {"this_property": ["The learned potential PET-OMat, first guess at the structure, which DFT may not use (9 atoms): 10 s on 4 vCPUs (AMD EPYC).", "The learned potential PET-OMat, screening and relaxations of candidate slabs, 3 runs (at most 112 atoms): from 21 s (1 face) to 92 s (7 faces) on 16 vCPUs, summing to 2.3 min.", "r²SCAN relaxation in a fixed cell (27 atoms, 49 k-points, cell with vacuum, 4 steps): 51 s on 4 vCPUs (Intel Xeon 6975P-C).", "r²SCAN relaxation in a fixed cell, 5 runs (cell with vacuum): from 33 s (27 atoms, 49 k-points, 5 steps) to 83 s (36 atoms, 35 k-points, 5 steps) on 16 vCPUs (Intel Xeon), summing to 4.3 min.", "r²SCAN single point, 4 runs: from 39 s (27 atoms, 100 k-points, cell with vacuum) to 3.0 min (9 atoms, 1,540 k-points) on 4 vCPUs, summing to 6.0 min.", "r²SCAN single point, 5 runs (cell with vacuum): from 54 s (36 atoms, 70 k-points) to 99 s (27 atoms, 100 k-points) on 16 vCPUs (Intel Xeon), summing to 6.3 min.", "Together these used 3.9 vCPU-hours.", "These runs were for 6 cuts of its faces together."]}}